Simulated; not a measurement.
{"material": "amorphous Al₄₉Ca₂₁Ge₁₆Si₁₄ oxide", "family": "silicate glasses and oxynitrides", "design": {"base": "Al", "second": "Ca", "second_percent": 21, "third": "Si", "third_percent": 14, "fourth": "Ge", "fourth_percent": 16, "nitrogen": 0}, "nominal_atomic_percent": {"Al": 19.25, "Ca": 8.25, "Ge": 6.29, "O": 60.71, "Si": 5.5}, "method": "One cell of this glass, which learned potentials quenched from the melt and DFT then relaxed. One cell's values scatter about the glass's. Springs kept the hot anions from pairing. So fast a quench leaves more disorder than a real glass has, and the composition may really crystallise or unmix. VASP then calculated the cells in r²SCAN+rVV10 at one k-point, without spin. A cell counts as relaxed if no force is over 0.15 eV/Å. A learned potential proposes how the ions follow a strain or a field, and directions in which it slides are pinned. That can leave one cell's modulus a fifth too high. The moduli are Voigt's averages, an upper bound. Neighbours are counted within 1.32 times the cation's usual distance to its three nearest anions, and their means are over the cations. The mean bond length averages each kind of bond's median. The formation energy is from the elements' crystals and molecules, whose runs had their own cutoff and k-meshes, with no correction. The electrons' responses are plain r²SCAN's. The spectrum is of independent electrons on a finer mesh, with the empty bands raised by HSE06's shift. Tauc's line is fitted where α is 30,000 to 200,000 per cm, and no gap is given where it ends well below the cells' lowest transitions. The index is at 633 nm, from ε∞ in a finite field, with that spectrum's dispersion.", "check_against_measurements": {"summary": "Against measurements on dense films and bulk glasses of oxides and oxynitrides, this method's mean error, and its root-mean-square error in a change, were: density 1% low and 5% (45 cases); Young's modulus 18% low and 21% (29 cases); index 1% high and 3% (34 cases); dielectric constant κ 3% low and 37% (76 cases); Tauc gap 13% low and 23% (31 cases, and 1 with no value). Over amorphous materials of all sorts, they were 1% high and 2% for 50 bond lengths, and 1% high and 13% for 53 coordination numbers. No formation energy or thermal conductivity was compared.", "properties": {"density": {"bar": "met", "least_change_taken_as_resolved": "12%"}, "Young's modulus": {"bar": "missed, with an error in a change of 21% (23% among films), against a bar of 11% and 64% for predicting no change", "least_change_taken_as_resolved": "26%"}, "refractive index": {"bar": "missed, with an error in a change of 4.1% among films, against a bar of 3.5% and 19% for predicting no change", "least_change_taken_as_resolved": "7%"}, "dielectric constant κ": {"bar": "missed, with an error in a change of 37% (45% among films), against a bar of 15% and 90% for predicting no change", "least_change_taken_as_resolved": "45%"}, "Tauc gap": {"bar": "missed, with an error in a change of 23%, against a bar of 9% and 39% for predicting no change", "least_change_taken_as_resolved": "26%"}, "mean bond length": {"bar": "missed, with an error in a change of 2.7% among films, against a bar of 2% and 22% for predicting no change", "least_change_taken_as_resolved": "4%"}, "mean coordination number": {"bar": "missed, with an error in a change of 13% (15% among films), against a bar of 10% and 69% for predicting no change", "least_change_taken_as_resolved": "17%"}}}, "atoms_in_the_cell": {"Al": 20, "Ca": 8, "Ge": 6, "O": 60, "Si": 5}, "density_g_per_cm3": 3.329, "youngs_modulus_gpa": 101.507, "mean_coordination": 4.769, "mean_bond_length_angstrom": 1.938, "formation_energy_ev_per_atom": -2.977, "static_dielectric_constant": 9.112, "refractive_index": 1.693, "tauc_gap_ev": 4.794, "bulk_modulus_gpa": 76.278, "shear_modulus_gpa": 39.707, "electronic_dielectric_constant": 2.816, "hse06_gap_between_levels_at_gamma_ev": 5.049, "failures": [], "structure_from_the_learned_potential": {"cubic_cell_side_angstrom": 10.619, "positions_angstrom": {"Al": [[1.75, 7.81, 9.958], [10.489, 2.99, 3.033], [8.6, 9.331, 5.601], [4.271, 9.42, 9.865], [4.519, 5.631, 2.676], [9.684, 0.011, 2.892], [8.194, 1.974, 8.475], [9.585, 3.637, 0.13], [4.086, 0.487, 1.413], [8.95, 4.808, 7.829], [4.631, 3.4, 0.583], [2.632, 3.9, 7.308], [10.386, 3.957, 5.716], [9.546, 8.989, 0.129], [7.035, 5.216, 4.998], [7.424, 7.531, 7.032], [8.011, 6.679, 9.677], [0.511, 2.438, 8.654], [6.946, 4.176, 9.748], [9.962, 6.567, 5.167]], "Ca": [[4.204, 10.018, 5.999], [7.166, 0.791, 0.92], [0.596, 0.718, 5.702], [1.14, 0.538, 0.585], [10.445, 6.335, 1.801], [4.684, 6.322, 8.947], [4.569, 1.761, 8.439], [7.74, 1.726, 5.108]], "Ge": [[1.939, 7.433, 6.762], [1.979, 4.874, 4.32], [2.843, 1.94, 3.769], [4.585, 6.769, 5.513], [6.56, 9.77, 8.696], [7.139, 3.753, 2.323]], "O": [[10.04, 9.522, 6.626], [0.507, 0.613, 8.384], [7.584, 3.582, 8.145], [0.773, 3.607, 10.066], [2.793, 5.454, 2.91], [4.778, 9.901, 2.458], [8.626, 10.441, 4.29], [3.51, 7.892, 10.06], [9.485, 2.15, 9.698], [1.326, 6.179, 0.013], [2.568, 5.119, 8.603], [5.391, 1.411, 6.126], [2.846, 6.089, 5.444], [1.632, 3.881, 5.847], [0.16, 5.1, 4.234], [8.486, 7.584, 5.409], [2.238, 2.44, 8.152], [3.108, 4.192, 0.441], [4.7, 8.301, 4.541], [0.168, 7.571, 3.838], [6.234, 6.389, 6.328], [8.547, 6.536, 7.96], [8.988, 4.939, 9.696], [1.632, 3.194, 3.435], [0.487, 6.466, 6.484], [5.111, 1.799, 1.029], [7.677, 3.39, 0.613], [0.583, 10.103, 3.672], [8.993, 9.997, 1.428], [6.882, 0.935, 8.968], [6.546, 5.818, 10.034], [5.279, 5.649, 4.285], [8.849, 5.028, 5.881], [7.345, 2.154, 2.923], [8.953, 7.391, 0.318], [4.284, 3.719, 6.786], [5.309, 3.546, 9.611], [6.507, 3.592, 5.381], [10.326, 1.483, 2.187], [9.005, 9.705, 9.179], [10.263, 3.568, 7.485], [2.573, 8.501, 2.97], [5.942, 9.703, 10.449], [0.687, 8.926, 0.228], [8.903, 1.017, 7.201], [2.711, 1.152, 2.241], [1.507, 8.156, 8.274], [5.459, 4.35, 1.863], [4.224, 2.959, 4.182], [3.857, 7.522, 7.014], [7.74, 5.042, 3.336], [1.929, 8.779, 5.524], [7.21, 9.37, 6.756], [6.747, 7.967, 8.707], [3.27, 0.056, 10.537], [10.017, 4.119, 1.766], [4.755, 7.238, 2.087], [9.947, 2.561, 4.724], [4.782, 9.996, 8.215], [2.681, 0.892, 5.117]], "Si": [[9.792, 10.417, 7.955], [1.956, 4.768, 10.109], [5.061, 2.909, 5.613], [1.324, 8.704, 3.985], [4.225, 8.472, 2.935]]}}, "structure_relaxed_by_dft": {"cubic_cell_side_angstrom": 10.612, "positions_angstrom": {"Al": [[1.744, 7.804, 9.96], [10.476, 2.989, 3.022], [8.582, 9.321, 5.589], [4.265, 9.397, 9.854], [4.528, 5.634, 2.672], [9.671, 0.02, 2.889], [8.192, 1.965, 8.464], [9.579, 3.627, 0.13], [4.086, 0.485, 1.412], [8.951, 4.808, 7.822], [4.633, 3.406, 0.577], [2.631, 3.899, 7.3], [10.385, 3.953, 5.708], [9.539, 8.986, 0.134], [7.039, 5.221, 4.994], [7.419, 7.525, 7.035], [8.002, 6.682, 9.673], [0.514, 2.435, 8.646], [6.957, 4.174, 9.735], [9.955, 6.561, 5.17]], "Ca": [[4.195, 10.014, 6.002], [7.158, 0.782, 0.925], [0.601, 0.727, 5.708], [1.144, 0.538, 0.592], [10.418, 6.334, 1.813], [4.693, 6.299, 8.935], [4.573, 1.76, 8.438], [7.73, 1.723, 5.109]], "Ge": [[1.934, 7.423, 6.77], [1.984, 4.869, 4.311], [2.841, 1.942, 3.767], [4.581, 6.757, 5.517], [6.554, 9.763, 8.688], [7.148, 3.752, 2.319]], "O": [[10.028, 9.506, 6.608], [0.517, 0.609, 8.361], [7.588, 3.574, 8.131], [0.769, 3.603, 10.063], [2.804, 5.449, 2.901], [4.786, 9.917, 2.478], [8.608, 10.435, 4.282], [3.505, 7.867, 10.047], [9.486, 2.145, 9.679], [1.306, 6.177, 0.014], [2.547, 5.121, 8.589], [5.385, 1.415, 6.124], [2.835, 6.09, 5.436], [1.636, 3.865, 5.839], [0.161, 5.101, 4.233], [8.475, 7.573, 5.411], [2.245, 2.444, 8.16], [3.114, 4.202, 0.428], [4.699, 8.299, 4.549], [0.172, 7.571, 3.85], [6.236, 6.381, 6.33], [8.546, 6.533, 7.959], [8.975, 4.928, 9.689], [1.624, 3.191, 3.422], [0.479, 6.453, 6.493], [5.103, 1.798, 1.006], [7.68, 3.374, 0.605], [0.574, 10.11, 3.674], [8.979, 9.995, 1.426], [6.875, 0.935, 8.953], [6.544, 5.812, 10.037], [5.285, 5.646, 4.28], [8.847, 5.022, 5.882], [7.345, 2.148, 2.923], [8.949, 7.388, 0.319], [4.285, 3.736, 6.784], [5.315, 3.549, 9.598], [6.513, 3.594, 5.375], [10.318, 1.486, 2.172], [9.004, 9.702, 9.177], [10.266, 3.569, 7.477], [2.577, 8.519, 2.975], [5.931, 9.699, 10.446], [0.687, 8.924, 0.239], [8.903, 1.01, 7.191], [2.712, 1.158, 2.233], [1.484, 8.159, 8.278], [5.464, 4.348, 1.858], [4.216, 2.972, 4.186], [3.853, 7.508, 7.024], [7.747, 5.052, 3.33], [1.927, 8.784, 5.534], [7.204, 9.364, 6.761], [6.747, 7.961, 8.711], [3.262, 0.029, 10.543], [10.002, 4.12, 1.762], [4.755, 7.243, 2.087], [9.939, 2.557, 4.712], [4.773, 9.986, 8.208], [2.681, 0.888, 5.115]], "Si": [[9.795, 10.396, 7.943], [1.945, 4.772, 10.1], [5.063, 2.921, 5.613], [1.327, 8.713, 3.993], [4.233, 8.478, 2.945]]}}, "run_times": ["melt and quench on the learned potential PET-MAD-S 1.6 (with VASP's single points, to correct its pressure), 6 runs (97 to 104 atoms): 7,165 to 9,199 s each on 4 vCPUs (AMD EPYC, Intel Xeon).", "r²SCAN+rVV10 relaxation in VASP, 6 runs (97 to 104 atoms): 341 to 2,656 s each on 16 vCPUs (AMD EPYC, Intel Xeon).", "r²SCAN response to a field in VASP, 4 runs (97 to 104 atoms): 755 to 2,628 s each on 16 vCPUs (AMD EPYC, Intel Xeon).", "r²SCAN+rVV10 force constants in VASP, 4 runs (97 to 104 atoms): 928 to 1,425 s each on 16 vCPUs (AMD EPYC, Intel Xeon).", "r²SCAN+rVV10 elastic constants in VASP, 6 runs (97 to 104 atoms): 1,405 to 2,613 s each on 16 vCPUs (AMD EPYC).", "HSE06 levels in VASP, 4 runs (97 to 104 atoms): 140 to 389 s each on 16 vCPUs (AMD EPYC, Intel Xeon).", "r²SCAN optical spectrum in VASP, 4 runs (97 to 104 atoms): 397 to 1,049 s each on 16 vCPUs (AMD EPYC, Intel Xeon)."]}